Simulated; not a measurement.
{"formula": "MgAu6Sn", "space_group": "P4/mmm", "property": "orbital make-up of the electronic states", "method": {"name": "r²SCAN, with Löwdin's projections of the states", "program": "our DFT code", "known_error": "In our tests on 61 crystals, our DFT code and VASP agreed within 0.05 eV on a centre and 1 point on a share nine times in ten, but another choice of orbitals often changes a share by 10 to 60% of itself, and typically moves a centre by 0.1 eV, or by 0.3 for an early metal's d and 0.7 for a metal's p."}, "notes": ["Our DFT code projects the states on free atoms' orbitals, made orthogonal by Löwdin's method, and our own script averages over energy, so counts and shares are approximate.", "A shell's centre is the mean energy of the middle 80% of its filled states, over all its element's atoms, and its marks are the means around their 10% and 90% points. Its count includes its share of the bonds, so a formally empty shell has one too.", "Energies are from the Fermi level, and states are counted down to −12 eV, or −17 for Sn 5s and Sn 5p. A shell may have gaps between its marks, so its centre is a mean and needn't be a level. Weight in a distant band can pull a mark far out, and the centre too.", "Densities of states are of both spins, and are converged to about 5%, except beside narrow peaks and in dips. Those at the Fermi level are averaged over about 0.1 eV, so beside a steep edge they take in its tail.", "These states are calculated without spin–orbit coupling, which would split Au 5d and Sn 5p."], "caution": "Some of these results are doubtful; see the notes after them.", "values": {"filled_shells": {"Au 5d": {"electrons_per_atom": 9.8, "centre_eV": -4.65, "lower_mark_eV": -6.3, "upper_mark_eV": -2.9}, "Sn 5s": {"electrons_per_atom": 1.7, "centre_eV": -7.29, "lower_mark_eV": -10.2, "upper_mark_eV": -1.6}, "Sn 5p": {"electrons_per_atom": 2.9, "centre_eV": -3.99, "lower_mark_eV": -7.4, "upper_mark_eV": -0.4}}, "states_at_the_fermi_level_per_eV_per_atom": 0.32, "mean_states_per_eV_per_atom_in_ranges_from_the_fermi_level": {"−1.5 to 0 eV": 0.34, "−0.3 to 0 eV": 0.34, "0 to 0.3 eV": 0.3, "0 to 1.5 eV": 0.28}, "shares_at_the_fermi_level_percent": {"Sn 5p": 24, "Au 5d": 22, "Sn 5s": 4, "the rest": 49}, "states_at_the_fermi_level_per_eV_per_atom_of_its_element": {"Au 5d": 0.095, "Sn 5s": 0.11, "Sn 5p": 0.63}}, "structure": {"cell": {"a": 4.123, "c": 8.561}, "sites": [["Mg", "1a", 0, 0, 0], ["Au", "1c", 0.5, 0.5, 0], ["Au", "1d", 0.5, 0.5, 0.5], ["Au", "4i", 0, 0.5, 0.2372], ["Sn", "1b", 0, 0, 0.5]], "relaxed_in": "r²SCAN", "starting_structure": "a calculated one from the Alexandria database"}, "ground_state": {"method": "r²SCAN", "program": "our DFT code", "energy_above_hull_meV_per_atom": 65, "magnetic_order": "none"}, "notes_on_the_results": {"notes": ["Within 1.5 eV of the Fermi level the density of states, per eV and atom and averaged over about 0.1 eV, is highest (0.43) at −0.55 eV. Within 1.5 eV of the Fermi level it is lowest (0.16) at −1.45 eV.", "The rest of the states lies in shells that aren't named, such as most elements' outer s, or in no orbital, as between the atoms. At the Fermi level it is so large that the named shells are a poor description. Most metals' empty p shells aren't projected on, so their neighbours' counts and shares take in part of that weight."]}, "run_times": {"this_property": ["Our DFT code, r²SCAN single point with density of states (8 atoms, 324 k-points, 2,048-point k-mesh for the density of states): 14 s on 16 vCPUs (Intel Xeon)."]}}